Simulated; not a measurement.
{"subject": "3C-SiC with Ti on 6.25% of the Si sites (3.0×10²¹ cm⁻³)", "series": ["Dopants on 6.25% of the Si sites of 3C-SiC (3.0×10²¹ cm⁻³)", "Ti on Si in 3C-SiC"], "host": {"name": "3C-SiC", "space_group": "F-43m", "conventional_vectors_ang": {"a": [4.357, 0.0, 0.0], "b": [0.0, 0.0, 4.357], "c": [0.0, -4.357, 0.0]}, "about": "Its lattice was relaxed beforehand in our DFT code, with r²SCAN.", "conduction_edge_at": "X", "valence_edge_at": "Γ"}, "cell": {"about": "One neutral dopant in a periodic cell with the undoped lattice, so the dopants form an ordered array, all of them substitutional, with no pairs, clusters or compensating defects. It doesn't show whether so much can be dissolved, or how much of it would be active in a real sample. In particular, one neutral dopant can't form a negative DX centre by taking another's electron.", "formula": "Si15C16Ti", "nearest_dopants_apart_ang": 7.5, "vectors_ang": [[-4.357, 4.357, 4.357], [4.357, -4.357, 4.357], [4.357, 4.357, -4.357]]}, "structure": {"method": "r²SCAN in VASP 6.6.1 (our patched build), on a k-mesh of 4×4×4, shifted off Γ, with our own optimiser. PBEsol first relaxed 6 starts with no symmetry in a cell of 64 atoms: the dopant on its site, with its neighbours moved out or in, with a bond broken in either of two ways, and shaken. r²SCAN then relaxed the lowest few there, each with the symmetry that it nearly had, and the best once more with no symmetry and a bond stretched. The lowest, and up to three others that might be lower at this concentration, were then relaxed in this cell. A form with less symmetry is taken only if it's lower by about 0.03 eV. In r²SCAN, a dopant whose valence differs from the replaced atom's began with a moment, and unless one is given lost it, or was lower without it. A hybrid's own relaxation, which wasn't run, might trap a carrier that this leaves free.", "site": "Si site, beside 4 C", "point_group": "-43m", "keeps_the_site's_symmetry": true, "dopant's_move_ang": 0.0, "bonds_ang": ["C 1.998", "C 1.998", "C 1.998", "C 1.998"], "the_replaced_atom's_bonds_ang": ["C 1.887", "C 1.887", "C 1.887", "C 1.887"], "atoms_near_the_dopant_ang": ["Ti 0.000 0.000 0.000", "C 1.154 -1.154 -1.154", "C -1.154 -1.154 1.154", "C -1.154 1.154 -1.154", "C 1.154 1.154 1.154", "Si -0.001 -2.190 2.190", "Si -0.001 2.190 -2.190", "Si -2.190 -0.001 2.190", "Si 2.190 2.190 0.001", "Si 2.190 0.001 2.190", "Si -2.190 2.190 -0.001", "Si 0.001 2.190 2.190", "Si 0.001 -2.190 -2.190", "Si 2.190 -0.001 -2.190", "Si 2.190 -2.190 -0.001", "Si -2.190 0.001 -2.190", "Si -2.190 -2.190 0.001", "C 1.081 -3.269 1.081", "C -3.269 -1.081 -1.081", "C 1.081 1.081 -3.269", "C 3.269 1.081 -1.081", "C 3.269 -1.081 1.081", "C 1.081 3.269 -1.081", "C 1.081 -1.081 3.269", "C -3.269 1.081 1.081", "C -1.081 3.269 1.081", "C -1.081 1.081 3.269", "C -1.081 -1.081 -3.269", "C -1.081 -3.269 -1.081"]}, "lattice_strain": {"method": "r²SCAN in VASP 6.6.1 (our patched build): the doped cell's stress, less the undoped cell's and corrected for the plane waves' cutoff and the forces left on its atoms, over the host's stiffness. This is the strain that would free the cell, to first order, averaged over the dopant's orientations. It includes the free carriers' own effect. The bands below are at the undoped lattice, and the gap's further change is the undoped host's under this strain, in r²SCAN.", "known_error": "Against measured lattices, for 17 dopants in Si, Ge, diamond, GaAs, GaSb and two oxides, the median error in the strain over the dopants' density was 0.25 Å³, or 9%, with every sign right, which passed our check. In those oxides, Nb's in SrTiO₃ was 1% too large, and Sn's in In₂O₃ 37% too small. It has no layered host.", "mean_linear_strain_percent": 0.551, "linear_strain_over_the_dopants'_density_ang3": 1.82, "gap's_further_change_eV": 0.011}, "bands": {"method": "Each method is a self-consistent run in VASP 6.6.1 (our patched build) on the structure above, with a Gaussian smearing of 0.08 eV and no spin–orbit coupling. Our own script unfolds its orbitals by projecting them on the host's Bloch states. A doped cell's band edge is where most of the weight of the host's edge state has gone, so the dopant's own states may lie in the gap beyond it. Where the dopant splits degenerate states, an edge or valley is the mean of those that fold onto one k-point of the cell. Changes are from the same cell with no dopant, and an edge's own shift is against the mean potential at the cores of the host's atoms beyond the dopant's neighbours. A share on an atom is that of the weight within all the atoms' spheres. Carriers count as free where over half of their orbital (or 35%, if that gives a whole number of them) lies on the host's few states nearest the edge, or nearly all on its nearest dozen, and the edge itself holds some. Two filled orbitals that share one such state evenly count as one. The plane waves reach 430 eV, with the PAW files C_GW, Si_GW and Ti_sv. Levels are from the doped cell's valence edge, and their ranges are over the k-points that were run. The dopant's own are the states with over a quarter of their weight on it, within the energies that were looked at.", "known_error": "For 11 isovalent dopants in tetrahedral hosts and In₂O₃, HSE06's change of gap, with the lattice free, always had the measured sign, and a median error of 0.02 eV, or 18% (15 to 34% in the meta-GGAs). It missed our check on the differences between one host's dopants. In our tests on F in ZnO and Al in Si, a cutoff of 620 eV with finer grids moved the meta-GGAs' change of gap, Fermi level and mass by at most 1%. For Al in 54 atoms of Si, a finer k-mesh moved HSE06's by 3%, 1% and under 1%. The array's shape matters. For 147 dopants in two shapes of cell, scaled to one concentration, r²SCAN's change of gap differed by a median of 0.012 eV (28% of it), and for one in ten by over 0.04 eV, or more than its own size.", "HSE06, a screened hybrid": {"k_mesh": "3×3×3, through Γ", "spin": "It was run without spin.", "outcome": "It gives no free carriers.", "undoped_gap_eV": 2.223, "gap_change_eV": 0.221, "conduction_edge": {"shift_eV": 0.005, "weight_kept_percent": 86, "on_the_dopant_percent": 11.0}, "valence_edge": {"shift_eV": -0.216, "weight_kept_percent": 92, "on_the_dopant_percent": 4.2}, "gap_between_the_cell's_filled_and_empty_bands_at_the_k_points_run_eV": 2.445, "conduction_band_at_the_level_that_one_electron_for_each_dopant_would_reach": {"slope_over_the_undoped_band's": 0.87, "at_each_pair_of_k_points": [0.94, 0.81], "with_only_the_seven_nearest_put_down_to_the_array": 0.86, "with_the_array's_own_slowing": 0.84, "weight_kept_percent": 74, "on_the_dopant_percent": 29.0, "mostly_in_its_shell": "d", "on_the_replaced_atom_when_undoped_percent": 4.7}, "dopant's_own_levels": [{"shell": "d", "lies": "in the conduction band", "mean_eV": 3.3, "range_eV": [3.22, 3.36], "filled_percent": 0, "on_the_dopant_percent": 37}, {"shell": "d", "lies": "in the conduction band", "mean_eV": 4.01, "range_eV": [3.66, 4.16], "filled_percent": 0, "on_the_dopant_percent": 70}, {"shell": "d", "lies": "in the conduction band", "mean_eV": 4.98, "range_eV": [4.7, 5.36], "filled_percent": 0, "on_the_dopant_percent": 48}], "energies_looked_at_eV": [-1.2, 5.9]}, "r²SCAN, a meta-GGA": {"k_mesh": "6×6×6, shifted off Γ", "spin": "It was run without spin.", "outcome": "It gives no free carriers.", "undoped_gap_eV": 1.72, "gap_change_eV": 0.234, "conduction_edge": {"shift_eV": 0.025, "weight_kept_percent": 84, "on_the_dopant_percent": 11.0, "split_between": [{"shift_eV": -2.688, "weight_percent": 8}, {"shift_eV": 0.025, "weight_percent": 84}]}, "valence_edge": {"shift_eV": -0.209, "weight_kept_percent": 92, "on_the_dopant_percent": 4.7}, "gap_between_the_cell's_filled_and_empty_bands_at_the_k_points_run_eV": 1.954, "conduction_band_at_the_level_that_one_electron_for_each_dopant_would_reach": {"slope_over_the_undoped_band's": 0.8, "at_each_pair_of_k_points": [0.83, 0.77], "with_only_the_seven_nearest_put_down_to_the_array": 0.79, "with_the_array's_own_slowing": 0.76, "weight_kept_percent": 66, "on_the_dopant_percent": 37.0, "mostly_in_its_shell": "d", "on_the_replaced_atom_when_undoped_percent": 4.7}, "dopant's_own_levels": [{"shell": "d", "lies": "in the conduction band", "mean_eV": 3.17, "range_eV": [2.59, 3.76], "filled_percent": 0, "on_the_dopant_percent": 67}, {"shell": "d", "lies": "in the conduction band", "mean_eV": 4.39, "range_eV": [4.1, 4.67], "filled_percent": 0, "on_the_dopant_percent": 46}], "energies_looked_at_eV": [-1.2, 5.5]}, "TASK, a meta-GGA made for band gaps": {"k_mesh": "6×6×6, shifted off Γ", "spin": "It was run without spin.", "outcome": "It gives no free carriers.", "undoped_gap_eV": 1.99, "gap_change_eV": 0.23, "conduction_edge": {"shift_eV": 0.014, "weight_kept_percent": 84, "on_the_dopant_percent": 12.0, "split_between": [{"shift_eV": -3.031, "weight_percent": 7}, {"shift_eV": 0.014, "weight_percent": 84}]}, "valence_edge": {"shift_eV": -0.216, "weight_kept_percent": 92, "on_the_dopant_percent": 4.4}, "gap_between_the_cell's_filled_and_empty_bands_at_the_k_points_run_eV": 2.22, "conduction_band_at_the_level_that_one_electron_for_each_dopant_would_reach": {"slope_over_the_undoped_band's": 0.75, "at_each_pair_of_k_points": [0.77, 0.74], "with_only_the_seven_nearest_put_down_to_the_array": 0.74, "with_the_array's_own_slowing": 0.72, "weight_kept_percent": 62, "on_the_dopant_percent": 42.0, "mostly_in_its_shell": "d", "on_the_replaced_atom_when_undoped_percent": 4.7}, "dopant's_own_levels": [{"shell": "d", "lies": "in the conduction band", "mean_eV": 3.49, "range_eV": [2.91, 4.11], "filled_percent": 0, "on_the_dopant_percent": 69}, {"shell": "d", "lies": "in the conduction band", "mean_eV": 4.8, "range_eV": [4.52, 5.1], "filled_percent": 0, "on_the_dopant_percent": 48}], "energies_looked_at_eV": [-1.2, 5.7]}, "LAK, a meta-GGA made for gaps and bonding": {"k_mesh": "6×6×6, shifted off Γ", "spin": "It was run without spin.", "outcome": "It gives no free carriers.", "undoped_gap_eV": 2.134, "gap_change_eV": 0.178, "conduction_edge": {"shift_eV": -0.03, "weight_kept_percent": 84, "on_the_dopant_percent": 13.0}, "valence_edge": {"shift_eV": -0.208, "weight_kept_percent": 93, "on_the_dopant_percent": 4.7}, "gap_between_the_cell's_filled_and_empty_bands_at_the_k_points_run_eV": 2.311, "conduction_band_at_the_level_that_one_electron_for_each_dopant_would_reach": {"slope_over_the_undoped_band's": 0.76, "at_each_pair_of_k_points": [0.79, 0.74], "with_only_the_seven_nearest_put_down_to_the_array": 0.75, "with_the_array's_own_slowing": 0.72, "weight_kept_percent": 62, "on_the_dopant_percent": 42.0, "mostly_in_its_shell": "d", "on_the_replaced_atom_when_undoped_percent": 4.8}, "dopant's_own_levels": [{"shell": "d", "lies": "in the conduction band", "mean_eV": 3.44, "range_eV": [2.92, 4.0], "filled_percent": 0, "on_the_dopant_percent": 69}, {"shell": "d", "lies": "in the conduction band", "mean_eV": 4.68, "range_eV": [4.43, 4.99], "filled_percent": 0, "on_the_dopant_percent": 48}], "energies_looked_at_eV": [-1.2, 5.8]}, "agreement": "The methods agree on the number of free carriers. At the undoped lattice the gap widens in HSE06, r²SCAN, TASK and LAK."}, "run_times": ["PBEsol relaxation of a doped cell in VASP, 6 runs (64 atoms): 158 to 294 s each on 8 vCPUs (AMD EPYC, Intel Xeon).", "r²SCAN relaxation of a doped cell in VASP, 2 runs (32 to 64 atoms): 315 to 373 s each on 8 vCPUs (AMD EPYC).", "r²SCAN relaxation of a doped cell in VASP (64 atoms): 1,074 s on 16 vCPUs (AMD EPYC).", "r²SCAN stress of the doped cell in VASP (32 atoms): 290 s on 8 vCPUs (Intel Xeon).", "r²SCAN stress of the undoped cell in VASP (32 atoms): 257 s on 8 vCPUs (AMD EPYC).", "r²SCAN bands of the doped cell in VASP (32 atoms): 197 s on 8 vCPUs (Intel Xeon).", "r²SCAN bands of the undoped cell in VASP (32 atoms): 164 s on 16 vCPUs (AMD EPYC).", "TASK bands of the doped cell in VASP (32 atoms): 350 s on 8 vCPUs (AMD EPYC).", "TASK bands of the undoped cell in VASP (32 atoms): 177 s on 16 vCPUs (AMD EPYC).", "LAK bands of the doped cell in VASP (32 atoms): 305 s on 8 vCPUs (Intel Xeon).", "LAK bands of the undoped cell in VASP (32 atoms): 144 s on 16 vCPUs (AMD EPYC).", "HSE06 bands of the doped cell in VASP (32 atoms): 630 s on 32 vCPUs (Intel Xeon).", "HSE06 bands of the undoped cell in VASP (32 atoms): 540 s on 32 vCPUs (Intel Xeon)."]}